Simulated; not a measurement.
{"formula": "ReTe2", "space_group": "P-1", "property": "spin–orbit splittings at the band edges", "method": {"name": "r²SCAN with spin–orbit coupling", "program": "dft", "known_error": "In our tests on 11 semiconductors with no atom heavier than tellurium, r²SCAN's split-off energies were typically 5% under the measured ones (in Carrier and Wei, arXiv:cond-mat/0403409), while its gaps are usually too narrow, and its spin splittings have had only one test against measurement (Sakano et al., arXiv:1205.3005)."}, "notes": ["The bands, and so the gap, were made self-consistent with spin–orbit coupling, with no atom moved.", "The crystal has an inversion, which with time reversal keeps every level twofold, so no band's spins are split.", "Coordinates of k are in the reciprocal axes of the conventional cell.", "The remaining notes are on the crystal's structure and ground state.", "Without spin–orbit coupling, a narrow gap in r²SCAN+rVV10 of a compound of Sb, Te, Hg or Tl can be too wide as well as too narrow."], "structure": {"cell": {"a": 7.047, "b": 7.173, "c": 7.476, "alpha": 71.29, "beta": 76.75, "gamma": 60.98}, "sites": [["Re", "2i", 0.0109, 0.2981, 0.0035], ["Re", "2i", 0.4241, 0.3204, 0.0112], ["Te", "2i", 0.1128, 0.359, 0.2929], ["Te", "2i", 0.1659, 0.85, 0.185], ["Te", "2i", 0.3411, 0.6799, 0.7449], ["Te", "2i", 0.3784, 0.1228, 0.7865]], "relaxed_in": "r²SCAN+rVV10", "starting_structure": "a calculated one from the Materials Project"}, "values": {"r²SCAN_gap_without_the_coupling_eV": 0.55, "r²SCAN_gap_with_the_coupling_eV": 0.5, "valence_top_at": "near k = (0.27, 0.17, 0.12)", "conduction_bottom_at": "near k = (−0.25, 0.42, 0.17)", "valence_spin_splitting_meV": 0, "valence_spin_splitting_coefficient_α_eV_Å": 0, "conduction_spin_splitting_meV": 0, "conduction_spin_splitting_coefficient_α_eV_Å": 0}, "ground_state": {"method": "r²SCAN+rVV10", "program": "dft", "energy_above_hull_meV_per_atom": 60, "magnetic_order": "none"}, "notes_on_the_results": {"notes": ["Without the coupling, neither edge is a threefold level that lies clear of the other bands, so no split-off energy is given."]}, "run_times": {"this_property": ["r²SCAN single point, 2 runs (12 atoms): 8 s (36 k-points) and 58 s (140 k-points) on 4 vCPUs.", "r²SCAN single point with band energies, 2 runs (12 atoms, 100 k-points): 30 s (bands at 45 k-points) and 36 s (bands at 246 k-points) on 4 vCPUs.", "r²SCAN single point with band energies (12 atoms, 100 k-points, bands at 75 k-points): 10 s on 16 vCPUs (AMD EPYC).", "r²SCAN+SOC single point with band energies (12 atoms, 60 k-points, with a search for the band edges over many further k-points): 29 s on 16 vCPUs (AMD EPYC).", "Together these used 19 vCPU-minutes."]}}